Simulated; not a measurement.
{"formula": "KTlReBr6", "space_group": "P-31c", "property": "effective masses", "method": {"name": "r²SCAN+rVV10 without spin–orbit coupling or phonons, as the bare bands' conductivity masses, averaged over each edge's carriers at 300 K", "program": "The DFT code and BoltzTraP2 26.3.1"}, "notes": ["A carrier's mass is the harmonic mean over directions.", "The distance to the next band is the least at one k-point, among the states within 0.1 eV of the edge.", "Spin–orbit coupling on its heavy atoms can change the masses markedly.", "The moments are held in their order, which a real crystal may have lost at 300 K. Another order, even of nearly the same energy, can halve or double a heavy mass.", "Coordinates of k are in the reciprocal axes of the conventional cell.", "The remaining notes are on the crystal's structure and ground state.", "Without a U, the gap in r²SCAN+rVV10 of a compound with moments on an open d shell can be several times too narrow.", "With spin–orbit coupling a gap in r²SCAN+rVV10 is usually too narrow, so it needn't be nearer the real one than the gap without.", "The magnetic orders were compared without spin–orbit coupling, which is strong on Re, and can change which is lowest.", "r²SCAN+rVV10 can choose the wrong magnetic order, or give one to a crystal that really has none."], "caution": "Some of these results are doubtful; see the notes after them.", "structure": {"cell": {"a": 7.769, "c": 11.914}, "sites": [["K", "2c", "1/3", "2/3", 0.25], ["Tl", "2b", 0, 0, 0], ["Re", "2d", "2/3", "1/3", 0.25], ["Br", "12i", 0.0694, 0.4028, 0.627]], "relaxed_in": "r²SCAN+rVV10", "starting_structure": "a calculated one from the Alexandria database"}, "values": {"electron_mass_mₑ": 7.3, "electron_masses_by_direction_mₑ": {"in the ab plane": 5.5, "along c": 20}, "electron_density_of_states_mass_mₑ": 14, "effective_density_of_conduction_states_at_300_K_per_cm3": 1.3e+21, "conduction_bottom_at": "L", "distance_to_the_next_conduction_band_of_its_spin_eV": 0.0, "hole_mass_mₑ": 3.5, "hole_masses_by_direction_mₑ": {"in the ab plane": 4.7, "along c": 2.3}, "hole_density_of_states_mass_mₑ": 5.6, "effective_density_of_valence_states_at_300_K_per_cm3": 3.3e+20, "valence_top_at": "near k = (0.33, 0.33, 0.22)", "distance_to_the_next_valence_band_of_its_spin_eV": 0.01}, "ground_state": {"method": "r²SCAN+rVV10", "program": "dft", "energy_above_hull_meV_per_atom": 90, "magnetic_order": "antiferromagnetic"}, "notes_on_the_results": {"on_the_method": {"known_error": "We have no test on magnets or on bands as narrow as its electrons' and holes', whose masses depend strongly on the functional, and whose real carriers often hop as small polarons."}}, "run_times": {"this_property": ["r²SCAN+rVV10 single point with band energies, 6 runs (18 atoms, 81 k-points, spin-polarised): from 25 s (bands at 16 k-points) to 5.3 min (bands at 320 k-points) on 16 vCPUs (Intel Xeon), summing to 17 min.", "BoltzTraP2, band interpolation and Boltzmann transport (18 atoms, 14 bands, 331 irreducible k-points): 4 s on 4 vCPUs (AMD EPYC).", "Together these used 4.5 vCPU-hours."]}}